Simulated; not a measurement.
{"material": "amorphous Si₀.₇Al₀.₃O₁.₈₅ on monolayer MoTe₂", "family": "amorphous insulators on monolayer channels", "design": {"channel": "MoTe2", "host": "Si", "guest": "Al", "share": 0.3, "nitrogen": 0}, "what": "band alignment of amorphous Si₀.₇Al₀.₃O₁.₈₅ and monolayer MoTe₂, as the mean of 16 stacks", "method": "A stack is periodic, with one perfect trigonal prismatic sheet of 12 formula units between the two faces of a film of the insulator. The film was melted and quenched alone by the learned potential PET-MAD, with every mass set to 25 u, and four hydrogens on each face, which extra anions balance (two H₂O in an oxide). Restraints kept it within 21 Å, the anions apart, and each hydrogen on an anion near its face. That potential, with D3's dispersion, laid the sheet on the film and set the stack's height. Then r²SCAN+rVV10 relaxed its atoms for up to about eight steps at Γ, and r²SCAN at one other k-point lined up the sheet and the film's middle by the potentials at their atoms. The insulator's edges are medians over 6 cells of the glass alone, which PET-MAD quenched and r²SCAN relaxed. They are from PBE0 with 1/ε∞ of exact exchange, in one snapshot of PET-MAD's zero-point and 300 K vibrations. The sheet is cut from the 2H crystal, as r²SCAN+rVV10 relaxes that. Its edges are the free sheet's in HSE06, each moved as spin–orbit coupling moves r²SCAN's. The code is our DFT code, but for the crystal, the spin–orbit shifts and the glass's ε∞, which are VASP's. The optical permittivity is from r²SCAN in VASP.", "check_against_measurements": {"summary": "This method failed its check, against 20 barriers for holes by photoemission on MoS₂ and WS₂ of one or more layers. A change of insulator was 1.31 eV off (root mean square), where 0.5 was allowed and predicting no change gives 1.28. The values were 1.0 eV off, and the worst, one each of TiO₂ and ZnO, 2.5 eV. Three changes of channel on silica were 0.95 eV off, against 0.57. Six conduction edges by internal photoemission were from 0.4 eV too low to 1.4 eV too high. These figures are from before hydrogen was tethered to the anions in the melt. The channel's gap, which the barrier for electrons subtracts, is unchecked, as are the density, the permittivity and the bonds.", "properties": {}}, "caveats": ["The barriers rest on the dipoles of the film's faces, which the potential and the assumed amount of hydrogen set, and the standard errors leave that out. The potential feels no long-range field, and nothing keeps a film unpolarised. So a stack's barriers are for the film's middle, between faces whose own can differ by 2 eV. An insulator that is grown on a sheet may meet it quite differently, and its screening of the sheet's gap isn't included.", "A stack has a gap if r²SCAN gives it over 0.3 eV at its one k-point. The others are averaged in, and the mean is unsound if they are the majority.", "By our own rule, a cell is partly crystallised if its cations' strongest Bragg peak is over half a perfect crystal's. Glassy ones have 0.15 to 0.4 of it, and some lie between.", "The hybrid's gaps of these glasses can miss those of real films by about 2 eV either way. Silica's is 9.9 eV against a measured 8.9 (Afanas'ev and Stesmans, 2000).", "The quick quench leaves defects in some films, such as molecules of water, or silicon with under four anions."], "against_photoemission": "This very pair wasn't compared. In the check's SiO₂ on multilayer MoTe₂, the insulator's conduction edge over the channel's valence edge is 0.28 eV below one group's measured value. This design may miss by another amount.", "percent_of_stacks_with_a_gap": 100.0, "channel_gap_ev": 1.373, "values": {"electron_barrier_ev": 2.535, "hole_barrier_ev": 5.03, "insulator_gap_ev": 8.938, "density_g_cm3": 2.286, "optical_permittivity": 2.199}, "standard_errors_of_sampling": {"electron_barrier_ev": 0.194, "hole_barrier_ev": 0.21, "insulator_gap_ev": 0.065, "density_g_cm3": 0.044, "optical_permittivity": 0.028}, "standard_deviation_between_stacks_ev": 0.731, "with_the_glass_edges_from": {"r2scan": {"electron_barrier_ev": 1.439, "hole_barrier_ev": 2.42}, "hse06": {"electron_barrier_ev": 1.661, "hole_barrier_ev": 3.285}, "dielectric_dependent_pbe0_at_rest": {"electron_barrier_ev": 2.729, "hole_barrier_ev": 5.13}}, "partly_crystallised_but_counted_with_the_rest": {"stacks": "0 of 16", "cells_of_the_glass": "0 of 6"}, "estimate_for_four_sheets": {"how": "No such stack was calculated. Four free sheets' edges are placed by the potentials at their outermost sheet's atoms, in the monolayer's line-up. They are from a 6×6 k-mesh, which can widen the gap by about 0.1 eV.", "electron_barrier_ev": 2.555, "hole_barrier_ev": 5.023, "channel_gap_ev": 1.36}, "definitions": "The barrier for holes is the channel's valence edge less the insulator's, and that for electrons is the insulator's conduction edge less the channel's. By our own rule, the glass's valence edge passes over one filled level for every 20 anions, which in oxides usually puts it 0.2 to 0.7 eV under the highest, and with nitrogen can put it further. Its conduction edge passes over up to as many empty levels that are spread over fewer than ten atoms.", "run_times": ["r²SCAN and HSE06 on the channel in our DFT code, 2 runs (3 to 12 atoms): 17 to 235 s each on 16 vCPUs (AMD EPYC, Intel Xeon).", "melt, quench and vibrations of the glass with PET-MAD, 6 runs (114 atoms): 998 to 3,211 s each on 4 vCPUs (AMD EPYC, Intel Xeon).", "r²SCAN relaxation of the glass in our DFT code, 6 runs (114 atoms): 89 to 119 s each on 16 vCPUs (AMD EPYC).", "levels of the glass in our DFT code, once with HSE06 and twice with dielectric-dependent PBE0, 6 runs (114 atoms): 182 to 553 s each on 16 vCPUs (AMD EPYC).", "melt and quench of the film with PET-MAD, 16 runs (166 atoms): 1,006 to 2,527 s each on 4 vCPUs (AMD EPYC, Intel Xeon).", "relaxation of the sheet on the film with PET-MAD and D3, 16 runs (202 atoms): 273 to 831 s each on 4 vCPUs (AMD EPYC, Intel Xeon).", "r²SCAN+rVV10 relaxation of the stack in our DFT code, 16 runs (202 atoms): 99 to 163 s each on 16 vCPUs (AMD EPYC, Intel Xeon)."]}